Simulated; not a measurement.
{"formula": "CsAgO", "space_group": "I4/mmm", "property": "point defect", "of": {"defect": "C on O's site"}, "method": {"name": "HSE06 supercell at one k-point, with the atoms held where r²SCAN+rVV10 left them after a search in PBEsol, and corrected for its size", "program": "VASP 6.6.1, with our DFT code for the band gap and the permittivities, and pydefect 0.10.1 for the correction"}, "notes": ["Charges from +2 to −2 were calculated, in a supercell of 48 atoms whose images lie 11.8 Å apart. There, at one mean-value k-point, away from Γ, VASP relaxed 17 defect structures with PBEsol, and then, with r²SCAN+rVV10, the best at each charge that the defect held. A relaxation stops, often at its first step in the second functional, once it is predicted to gain under 4 meV more in the first or 8 meV in the second, and that gain is counted. One that runs out of steps may have up to 50 meV left. The size correction (after Kumagai and Oba) uses a static permittivity of 6.4 to 7.0 by axis.", "Each charge's spin was chosen at a k-point that splits degenerate levels, and in PBEsol unless another came close there, so a higher one may be the true one. Only the nearest neighbours are listed, so longer bonds may be left out.", "The remaining notes are on the crystal's structure and ground state.", "A measured crystal that otherwise matches it is reported with a distortion to a lower symmetry, which the calculated one lacks.", "r²SCAN+rVV10 puts Cu's and Ag's filled d levels too high, so such a compound's gap is typically 0.8 to 1.5 eV too narrow, and can close."], "caution": "Some of these results are doubtful; see the notes after them.", "structure": {"cell": {"a": 10.131, "c": 6.129}, "sites": [["Cs", "8i", 0.3036, 0, 0], ["Ag", "8h", 0.3572, 0.3572, 0], ["O", "8j", 0.2144, 0.5, 0]], "relaxed_in": "r²SCAN+rVV10", "starting_structure": "a measured one from the Crystallography Open Database"}, "values": {"host_band_gap_eV": 2.75, "stable_charges": [2, 1, 0, -1], "transition_levels": [{"charges": "+2/+1", "above_valence_band_eV": 0.5, "below_conduction_band_eV": 2.25}, {"charges": "+1/0", "above_valence_band_eV": 1.86, "below_conduction_band_eV": 0.89}, {"charges": "0/-1", "above_valence_band_eV": 2.51, "below_conduction_band_eV": 0.23}]}, "ground_state": {"method": "r²SCAN+rVV10", "program": "our DFT code", "energy_above_hull_meV_per_atom": 0, "magnetic_order": "none"}, "notes_on_the_results": {"notes": ["VASP then ran HSE06 on four of the defect's structures and on the perfect cell, with the atoms held. Those are the states that were stable in r²SCAN or might become so, and the hybrid hasn't tested any other charge. The valence-band top is the perfect cell's highest level, moved by r²SCAN's step from its k-point to the true top, and the gap of 2.7 eV is HSE06's by our DFT code.", "As the Fermi level rises through the gap, the defect's charge goes from +2 to +1, then 0, then −1. (+2/+1) lies 0.50 eV above the valence-band top and 2.25 eV below the conduction-band bottom. (+1/0) lies 1.86 eV above the valence-band top and 0.89 eV below the conduction-band bottom. (0/−1) lies 2.51 eV above the valence-band top and 0.23 eV below the conduction-band bottom.", "Counting from the valence-band top, the study from r²SCAN+rVV10's energies, in the same gap, has (+2/+1) at 0.60 eV; (+1/0) at 1.76 eV; (0/−1) at 2.31 eV.", "At a charge of −1, with one unpaired electron and 58% of the atoms' spin on one C and one O, it has 1 O at 1.25 Å and 2 Ag at 2.03 to 2.10 Å, where O had 2 Ag at 2.05 Å and 2 Cs at 2.95 Å (of which 2 Cs are now 3.46 to 3.60 Å away), and lies 0.4 Å off the site, and one O atom has moved 4.6 Å towards the defect's site. At a charge of 0, with two unpaired electrons and 60% of the atoms' spin on one C and one O, it has 1 O at 1.23 Å and 2 Ag at 2.01 to 2.11 Å, where O had 2 Ag at 2.05 Å and 2 Cs at 2.95 Å (of which 2 Cs are now 3.49 to 3.71 Å away), and lies 0.4 Å off the site, and one O atom has moved 4.5 Å towards the defect's site. At a charge of +1, with one unpaired electron and 67% of the atoms' spin on one C, one O and one Ag, it has 1 O at 1.20 Å and 2 Ag at 2.02 to 2.16 Å, where O had 2 Ag at 2.05 Å and 2 Cs at 2.95 Å (of which 2 Cs are now 3.51 to 3.65 Å away), and lies 0.3 Å off the site, and one O atom has moved 4.6 Å towards the defect's site. At a charge of +2, it has 1 O at 1.19 Å and 2 Ag at 1.99 to 2.23 Å, where O had 2 Ag at 2.05 Å and 2 Cs at 2.95 Å (of which 2 Cs are now 3.58 to 3.81 Å away), and lies 0.5 Å off the site, and one O atom has moved 4.3 Å towards the defect's site.", "At a charge of +2, HSE06 leaves a force of 0.8 eV/Å, net of any in the perfect cell, on an atom, so that state might gain up to some tenths of an eV by relaxing.", "HSE06 often makes so wide a gap too narrow, by a few tenths of an eV or, in the widest, by over 2 eV, so levels may lie further from one edge or both than is given, and one just inside the true gap may be missed.", "The remaining notes are on the crystal's structure and ground state.", "The crystal's relaxation began in space group I4/m with 12 atoms in the primitive cell, and ended within 0.03 Å of the higher symmetry of space group I4/mmm.", "Learned potentials relaxed some other structures of this formula and put them higher, and DFT didn't calculate them, so one may still be lower."], "on_the_method": {"known_error": "Only two deep acceptors' levels were checked, which were 0.06 and 0.13 eV deeper than measured."}}, "run_times": {"this_property": ["Our DFT code, r²SCAN single point, 2 runs (12 atoms): 8 s (32 k-points) and 17 s (160 k-points) on 4 vCPUs (AMD EPYC).", "Our DFT code, r²SCAN single point with band energies, 2 runs (12 atoms, 32 k-points): 7 s (bands at 3 k-points) and 16 s (bands at 34 k-points) on 4 vCPUs (AMD EPYC).", "Our DFT code, HSE06 single point (12 atoms, 45 k-points): 41 s on 16 vCPUs (AMD EPYC).", "Our DFT code, r²SCAN single point with band energies (12 atoms, 81 k-points, bands at 4 k-points): 13 s on 4 vCPUs (AMD EPYC).", "Our DFT code, r²SCAN DFPT Γ-point phonons, permittivity and Born charges with their ground state (12 atoms, 45 k-points, further k-points of its own for the field's response): 34 s on 16 vCPUs (AMD EPYC).", "pydefect, finite-size charge corrections, 20 runs: 2 to 3 s each on 4 vCPUs, summing to 46 s.", "Its runs, timed or not, include those on the perfect crystal, and the semilocal search for the defect's structures."]}}